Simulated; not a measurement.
{"formula": "WO3", "space_group": "P4/nmm", "property": "dielectric response", "method": {"name": "r²SCAN perturbation theory, at 0 K", "program": "dft"}, "notes": ["In our tests on crystals that have gaps under 1.5 eV and no Pb or Bi, the electronic permittivity was up to 40% off.", "The indices and the reflectance, at normal incidence, hold well below the gap and above the vibrations, and the polarisability is by Clausius and Mossotti's relation. A single permittivity is a mean over directions, and the single index and the reflectance follow from the mean electronic permittivity. The principal indices are listed lowest first, and the birefringence is their spread.", "Tensors have x along a and y in the plane of a and b, and a Born tensor is that of the atom at its site's listed position, with a row for each direction of the field. An element's sites are numbered in the structure's order.", "The listed frequencies are harmonic, at Γ and transverse, with each degenerate set given once, and a negative one is imaginary. Stability away from Γ wasn't calculated.", "The values leave out spin–orbit coupling.", "The remaining notes are on the crystal's structure and ground state.", "A real form can lie above another if it is made at high pressure or temperature. DFT can also misrank two forms, as r²SCAN puts rutile above anatase, and hcp Co above bcc."], "caution": "The crystal's structure or ground state is in some doubt; see the notes after the results.", "structure": {"origin_choice": 2, "cell": {"a": 5.301, "c": 3.969}, "sites": [["W", "2c", 0.25, 0.25, 0.0699], ["O", "2c", 0.25, 0.25, 0.5082], ["O", "4d", 0, 0, 0]], "relaxed_in": "r²SCAN", "starting_structure": "a calculated one from the Materials Project"}, "values": {"static_permittivity": null, "electronic_permittivity": 5.82, "ionic_permittivity": null, "refractive_index": 2.41, "principal_refractive_indices": [2.057, 2.572, 2.572], "birefringence": 0.514, "reflectance_below_the_gap": 0.171, "electronic_polarisability_Å3_per_formula_unit": 8.21, "static_permittivity_tensor": null, "electronic_permittivity_tensor": [[6.61, 0, 0], [0, 6.61, 0], [0, 0, 4.23]], "born_charges_e": [{"site": "W", "mean": 9.74, "tensor": [[11.27, 0, 0], [0, 11.27, 0], [0, 0, 6.69]]}, {"site": "O1", "mean": -2.34, "tensor": [[-1.16, 0, 0], [0, -1.16, 0], [0, 0, -4.72]]}, {"site": "O2", "mean": -3.7, "tensor": [[-5.06, -3.33, -0.9], [-3.33, -5.06, -0.9], [-0.32, -0.32, -0.99]]}], "infrared_active_frequencies_cm-1": [-167, 250, 320, 342, 598, 829, 1054], "permittivity_that_each_adds": null, "other_optical_frequencies_cm-1": [-69, 147, 245, 249, 368, 471, 524, 832], "highest_polar_longitudinal_frequency_cm-1": 1056}, "measured": ["Measured on WO3 (P21/c): electronic permittivity 5 (300 K).", "Measured on WO3 (P21/c): refractive index 2.3.", "Measured on WO3 (P21/c): size of the birefringence 0.42 (single crystal, 298 K, maximum birefringence, modified Chaulnes method)."], "ground_state": {"method": "r²SCAN", "program": "dft", "energy_above_hull_meV_per_atom": 10, "magnetic_order": "none"}, "notes_on_the_results": {"notes": ["The static permittivity is too unsure to count as a result. A vibration at Γ is imaginary, at 167i cm⁻¹, so in r²SCAN the crystal would distort, unless zero-point motion or heat holds it. The ions' response holds only at a minimum. Moving the atoms along the vibration at 167i cm⁻¹ would lower the space group to Aem2 or Pmn2_1, or further, depending on how its components are combined. From the electrons and the real vibrations alone, the static permittivity would be 12.4 in the plane of a and b and 8.32 along c, with a mean of 11.0.", "The lowest optical vibration's kinetic energy is 81% O and 19% W, and the highest one's 100% O.", "By site, the lowest vibration's kinetic energy is 70% O2, 19% W and 11% O1.", "The structure's symmetry forbids piezoelectricity.", "The remaining notes are on the crystal's structure and ground state.", "The crystal lies 10 meV per atom above another structure of this formula, a measured one (COD 2106293) in space group P-1.", "At its size, the gap in r²SCAN is typically 20 to 40% too narrow, by our tests, and can be under half the real one."], "on_the_method": {"known_error": "In our tests against measurements, in r²SCAN, electronic permittivities over 5, in transition metals' compounds, were typically 16% too high (12 crystals)."}}, "run_times": {"this_property": ["r²SCAN DFPT Γ-point phonons, permittivity and Born charges with their ground state (8 atoms, 200 k-points, 800-point k-mesh for the field's response in a reduced basis): 1.9 min on 16 vCPUs (AMD EPYC)."]}}